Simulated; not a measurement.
{"formula": "PdGeRuO6", "space_group": "P4_2nm", "property": "electric field gradients and quadrupole couplings", "method": {"name": "r²SCAN", "program": "dft", "known_error": "In our tests on 74 crystals, none a known magnet or with a U, 83 quadrupole couplings lay typically 10% from the measured ones, but small ones can be far off, and in four salts with nearly degenerate d orbitals Fe's Mössbauer splittings were mostly 1.6 to 3 times too large."}, "notes": ["The gradients are for atoms at rest. Vzz is the tensor's principal value of largest size. A coupling is the size of eQVzz/h, for the isotope's tabulated quadrupole moment Q (Stone, IAEA, INDC(NDS)-0833, 2021). A site's number counts its element's sites in the structure's order.", "The gradients are those of the magnetic state, whose order, uneven filling of the orbitals or slight distortion can give a site a gradient or an asymmetry that the structure's symmetry forbids. Where it makes a site's atoms differ, the largest is given. An NQR line leaves out the hyperfine field of that order, which would split it.", "The remaining notes are on the crystal's structure and ground state.", "r²SCAN can choose the wrong magnetic order, or give one to a crystal that really has none."], "caution": "The crystal's structure or ground state is in some doubt; see the notes after the results.", "values": {"sites": {"Pd": {"Vzz_1e21_V_per_m2": null}, "Ge": {"Vzz_1e21_V_per_m2": -3.0, "asymmetry": 0.7, "isotope": "73Ge", "quadrupole_coupling_size_MHz": 14.2, "highest_NQR_line_MHz": 2.27}, "Ru": {"Vzz_1e21_V_per_m2": 15.1, "asymmetry": 0.09, "isotope": "101Ru", "quadrupole_coupling_size_MHz": 168, "highest_NQR_line_MHz": 50.2}, "O1": {"Vzz_1e21_V_per_m2": -12.2, "asymmetry": 0.46, "Vzz_axis": "at right angles to c", "isotope": "17O", "quadrupole_coupling_size_MHz": 7.56, "highest_NQR_line_MHz": 2.18}, "O2": {"Vzz_1e21_V_per_m2": -13.6, "asymmetry": 0.2, "Vzz_axis": "at right angles to c", "isotope": "17O", "quadrupole_coupling_size_MHz": 8.41, "highest_NQR_line_MHz": 2.5}, "O3": {"Vzz_1e21_V_per_m2": -13.0, "asymmetry": 0.51, "Vzz_axis": "at right angles to c", "isotope": "17O", "quadrupole_coupling_size_MHz": 8.07, "highest_NQR_line_MHz": 2.31}}}, "structure": {"cell": {"a": 4.494, "c": 9.102}, "sites": [["Pd", "2a", 0, 0, 0], ["Ge", "2a", 0, 0, 0.3329], ["Ru", "2a", 0, 0, 0.6648], ["O", "4c", 0.1872, 0.1872, 0.4945], ["O", "4c", 0.1924, 0.1924, 0.1743], ["O", "4c", 0.1997, 0.1997, 0.8313]], "relaxed_in": "r²SCAN", "starting_structure": "a calculated one from the Alexandria database"}, "ground_state": {"method": "r²SCAN", "program": "dft", "energy_above_hull_meV_per_atom": 26, "magnetic_order": "antiferromagnetic"}, "notes_on_the_results": {"notes": ["In 10²¹ V/m², Vzz comes out as −5.87 (asymmetry 0.15) at Pd. That isn't given as a value, since it's what is left of large parts that cancel, on which our codes have disagreed.", "By Löwdin's projections, O1's p orbital along the axis of Vzz holds 1.83 electrons, and the two across it 1.55 each on average; O2's p orbital along the axis of Vzz holds 1.85 electrons, and the two across it 1.54 each on average; O3's p orbital along the axis of Vzz holds 1.84 electrons, and the two across it 1.54 each on average. These counts move charge from anions to cations, so they compare only between sites with like neighbours, and to about 0.03 electron. In our tests such counts followed large changes of a gradient, but not always those of about 10%.", "The remaining notes are on the crystal's structure and ground state.", "Without a U, the gap in r²SCAN of a compound with moments on an open d shell can be several times too narrow.", "The ground state leaves out spin–orbit coupling, which is strong on Ru, and can change or remove the moments, and with them the order and any gap."]}, "run_times": {"this_property": ["r²SCAN single point with electric field gradients (36 atoms, 108 k-points, spin-polarised): 76 s on 16 vCPUs (AMD EPYC).", "r²SCAN single point (36 atoms, 108 k-points, spin-polarised): 68 s on 16 vCPUs (AMD EPYC).", "Together these used 38 vCPU-minutes."]}}